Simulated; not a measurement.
{"formula": "NaLiBr2", "space_group": "I-42d", "property": "refractive index and optical absorption", "method": {"name": "r²SCAN+rVV10 by independent particles, moved to HSE06's gap, without excitons, local fields, phonons or spin–orbit coupling", "program": "dft", "known_error": "In our tests on 54 crystals with direct gaps over 1.2 eV, it missed the refractive index measured below the gap by 3% on average, while Abbe numbers were about a quarter too high, and absorption near the edge was often only half the measured."}, "notes": ["The onsets rest on HSE06's gap, which is too narrow in such halides, and leave out excitons, which lower a real edge and so take back part of that error. In our tests on five, that gap lay from 1.5 eV under the measured edge of absorption to 0.3 above it.", "The remaining notes are on the crystal's structure and ground state.", "The gap of a halide in r²SCAN+rVV10 is typically 25 to 35% too narrow, by our tests."], "caution": "Some of these results are doubtful; see the notes after them.", "values": {"refractive_index_at_long_wavelengths": 1.6, "electronic_permittivity": 2.58, "refractive_index_at_589_nm": 1.63, "birefringence_at_long_wavelengths": 0.002, "birefringence_at_589_nm": 0.002, "abbe_number": 37, "onset_of_direct_absorption_at_1_per_μm_eV": 5.69, "onset_above_band_gap_eV": 0.05, "onset_of_direct_absorption_at_10_per_μm_eV": 6.28, "direct_absorption_at_589_nm_per_μm": 0, "efficiency_of_an_ideal_solar_cell_0.5_μm_thick_by_direct_absorption_percent": 0.0}, "structure": {"cell": {"a": 6.317, "c": 11.516}, "sites": [["Na", "4a", 0, 0, 0], ["Li", "4b", 0, 0, 0.5], ["Br", "8d", 0.2891, 0.25, 0.125]], "relaxed_in": "r²SCAN+rVV10", "starting_structure": "a calculated one from the Alexandria database"}, "ground_state": {"method": "r²SCAN+rVV10", "program": "dft", "energy_above_hull_meV_per_atom": 74, "magnetic_order": "none"}, "notes_on_the_results": {"notes": ["Every transition is moved up by 0.65 eV, which makes the least direct gap 5.64 eV, as in HSE06. That is also its band gap.", "The transition across r²SCAN+rVV10's least direct gap, at Γ, is allowed: its Kane energy 2|p|²/m is 2.64 eV, as a mean over polarisations (0.00 across c and 7.9 along c). Another strong transition lies only 0.08 eV higher, and isn't counted.", "The polarisations' onsets lie close together: their spread, from where one reaches 1 per μm to where all do, is 0.08 eV.", "Up to 13 eV, the mean ε₂, smoothed by 0.1 eV, has peaks of 3.7 at 8.2 eV and 5.2 at 10.7 eV.", "Spin–orbit coupling, which is left out, narrows the least direct gap by 0.16 eV, and may move the onsets by as much.", "The remaining notes are on the crystal's structure and ground state.", "Started from a learned potential's guess instead, DFT relaxes the crystal into another form, with space group I-42d and 26.15 Å³ per atom, which is 6 meV per atom lower.", "Another structure of this formula, one from Alexandria in space group Pnma, lies 32 meV per atom below the crystal."]}, "run_times": {"this_property": ["HSE06 single point with band energies (8 atoms, 3×3×3 k-mesh, bands at 4 k-points): 6 s on 16 vCPUs (AMD EPYC).", "r²SCAN+rVV10 single point with independent-particle optics (8 atoms, 75 k-points, 68 bands, k·p interpolation between the k-points): 35 s on 4 vCPUs (Intel Xeon).", "r²SCAN+rVV10 single point with independent-particle optics (8 atoms, 75 k-points, 1 k-point for the optics, 23 empty bands): 34 s on 4 vCPUs (Intel Xeon).", "Together these used 6.2 vCPU-minutes."]}}